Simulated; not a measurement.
{"formula": "Ca2CdO3", "space_group": "Immm", "property": "refractive index and optical absorption", "method": {"name": "r²SCAN by independent particles, moved to HSE06's gap, without excitons, local fields, phonons or spin–orbit coupling", "program": "dft", "known_error": "In our tests on 54 crystals with direct gaps over 1.2 eV, it missed the refractive index measured below the gap by 3% on average, while Abbe numbers were about a quarter too high, and absorption near the edge was often only half the measured."}, "notes": ["The onsets share the error of HSE06's gap. In our tests on 31 oxides and halides of Zn, Cd, Ga, In, Ge, Sn or Sb, HSE06's gap was nearly always narrower than the measured one, by 0.55 eV on average.", "Coordinates of k are in the reciprocal axes of the conventional cell.", "The remaining notes are on the crystal's structure and ground state.", "The gap in r²SCAN is typically 20 to 30% too narrow, by our tests."], "values": {"refractive_index_at_long_wavelengths": 1.95, "electronic_permittivity": 3.81, "refractive_index_at_589_nm": 2.0, "refractive_index_at_589_nm_by_polarisation": {"along a": 2.0, "along b": 2.01, "along c": 1.99}, "birefringence_at_long_wavelengths": 0.014, "birefringence_at_589_nm": 0.016, "abbe_number": 29, "onset_of_direct_absorption_at_1_per_μm_eV": 4.12, "onset_above_band_gap_eV": 0.54, "onset_of_direct_absorption_at_10_per_μm_eV": 4.71, "direct_absorption_at_589_nm_per_μm": 0, "efficiency_of_an_ideal_solar_cell_0.5_μm_thick_by_direct_absorption_percent": 0.0}, "structure": {"cell": {"a": 3.377, "b": 4.767, "c": 10.043}, "sites": [["Ca", "4i", 0, 0, 0.335], ["Cd", "2a", 0, 0, 0], ["O", "2d", 0.5, 0, 0.5], ["O", "4j", 0.5, 0, 0.1681]], "relaxed_in": "r²SCAN", "starting_structure": "a calculated one from the Alexandria database"}, "ground_state": {"method": "r²SCAN", "program": "dft", "energy_above_hull_meV_per_atom": 0, "magnetic_order": "none"}, "notes_on_the_results": {"notes": ["Every transition is moved up by 0.90 eV, which makes the least direct gap 4.10 eV, as in HSE06. The band gap in HSE06 is 3.57 eV, and without phonons nothing is absorbed between the two.", "The transition across r²SCAN's least direct gap, at a point near k = (0.04, 0, 0), is allowed: its Kane energy 2|p|²/m is 1.33 eV, as a mean over polarisations (0.00 along a, 0.00 along b and 4.0 along c). Another strong transition lies only 0.09 eV higher, and isn't counted.", "The polarisations' onsets lie close together: their spread, from where one reaches 1 per μm to where all do, is 0.04 eV.", "Up to 11 eV, the mean ε₂, smoothed by 0.1 eV, has a peak of 4.8 at 8.1 eV."]}, "run_times": {"this_property": ["HSE06 single point with band energies (6 atoms, 135 k-points, bands at 7 k-points): 14 s on 16 vCPUs (Intel Xeon).", "r²SCAN single point with independent-particle optics (6 atoms, 192 k-points, 96-point k-mesh for the optics, 58 bands, k·p interpolation between the k-points): 31 s on 4 vCPUs (Intel Xeon).", "r²SCAN single point with independent-particle optics (6 atoms, 192 k-points, 1 k-point for the optics, 21 empty bands): 8 s on 4 vCPUs (Intel Xeon).", "Together these used 6.3 vCPU-minutes."]}}